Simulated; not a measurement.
{"formula": "SrRu2GeP", "space_group": "I4mm", "property": "plasma frequency and Fermi velocity", "method": {"name": "r²SCAN", "program": "The DFT code and BoltzTraP2 26.3.1", "known_error": "In our tests on 28 metals, its plasma frequencies missed the measured ones by 13% in the median and were mostly too high, most of all in the magnets Fe and FeSn, at 1.7 and 2.6 times the measured."}, "notes": ["BoltzTraP2 interpolated the bands from 210 irreducible k-points. The sums over the Fermi surface are at 300 K, without spin–orbit coupling. The plasma frequency is Drude's, unscreened. All electrons are taken to have one mean free path λ, which isn't calculated. Correlations that make electrons heavier are left out."], "structure": {"cell": {"a": 4.168, "c": 10.617}, "sites": [["Sr", "2a", 0, 0, 0], ["Ru", "4b", 0, 0.5, 0.2417], ["Ge", "2a", 0, 0, 0.36], ["P", "2a", 0, 0, 0.6475]], "relaxed_in": "r²SCAN", "starting_structure": "a calculated one from the Open Quantum Materials Database"}, "values": {"plasma_frequency_eV": 3.95, "rms_fermi_velocity_1e5_m_per_s": 5.08, "resistivity_times_mean_free_path_1e-16_ohm_m2": 16.6, "lowest_plasma_frequency_eV": 3.62, "highest_plasma_frequency_eV": 4.53, "resistivity_times_mean_free_path_along_best_axis_1e-16_ohm_m2": 13.0, "resistivity_times_mean_free_path_along_worst_axis_1e-16_ohm_m2": 19.3}, "ground_state": {"method": "r²SCAN", "program": "dft", "energy_above_hull_meV_per_atom": 0, "magnetic_order": "none"}, "notes_on_the_results": {"notes": ["The plasma frequency is 3.62 eV in the ab plane and 4.53 along c, with a root mean square of 3.95. On their own k-mesh, these sums have 0.43 states per eV and atom at the Fermi level.", "The resistivity times λ is 19.3 × 10⁻¹⁶ Ω m² in the ab plane and 13.0 along c, with a harmonic mean of 16.6."]}, "run_times": {"this_property": ["r²SCAN single point with band energies, 3 runs (5 atoms, 512 k-points): from 17 s (bands at 89 k-points) to 32 s (bands at 320 k-points) on 4 vCPUs (AMD EPYC), summing to 81 s.", "BoltzTraP2, band interpolation and Boltzmann transport, 2 runs (5 atoms, 5 bands): 6 s (89 irreducible k-points) and 6 s (210 irreducible k-points) on 4 vCPUs (AMD EPYC).", "Together these used 6.2 vCPU-minutes."]}}